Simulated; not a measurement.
{"formula": "K2ThMo3O12", "space_group": "C2/c", "property": "band gap under pressure", "method": {"name": "r²SCAN, from cells of slightly less and more volume with the shape and atoms relaxed, at 0 K", "program": "dft", "known_error": "In our tests of r²SCAN on nine mostly stiff crystals without moments, the gap's dE/d ln V was on average 1.0 eV from the measured one and its dE/dP 7 meV per GPa, though a soft crystal's error per GPa can be many times that."}, "notes": ["The slopes leave out spin–orbit coupling, which can change them.", "The remaining notes are on the crystal's structure and ground state.", "In a wide-gap oxide of Ti, V, Nb, Ta, Mo or W, the gap in r²SCAN is typically 0 to 15% below the measured edge of absorption, by our tests."], "caution": "Some of these results are doubtful; see the notes after them.", "structure": {"cell": {"a": 17.741, "b": 12.122, "c": 5.371, "beta": 105.65}, "sites": [["K", "8f", 0.1676, 0.1221, 0.4225], ["Th", "4e", 0, 0.3714, 0.25], ["Mo", "4e", 0, 0.8571, 0.25], ["Mo", "8f", 0.1562, 0.3898, 0.8973], ["O", "8f", 0.0424, 0.2272, 0.5405], ["O", "8f", 0.0734, 0.0606, 0.9346], ["O", "8f", 0.074, 0.4604, 0.6516], ["O", "8f", 0.1084, 0.3121, 0.0971], ["O", "8f", 0.2062, 0.3009, 0.7509], ["O", "8f", 0.2229, 0.4729, 0.1115]], "relaxed_in": "r²SCAN", "starting_structure": "a measured one from the Crystallography Open Database"}, "values": {"gap_slope_with_pressure_meV_per_GPa": -16.8, "gap_slope_with_log_volume_eV": 0.64, "least_direct_gap_slope_with_log_volume_eV": 0.66, "hydrostatic_bulk_modulus_GPa": 38.2}, "ground_state": {"method": "r²SCAN", "program": "dft", "energy_above_hull_meV_per_atom": 0, "band_gap_eV": 3.99, "band_gap_with_spin_orbit_eV": 3.99, "magnetic_order": "none"}, "notes_on_the_results": {"notes": ["With 2% less and more volume (steps of 0.02 in ln V), and the shape and atoms relaxed, the pressure changes by +0.83 and −0.70 GPa, which is a bulk modulus of 38.2 GPa. Each 1% of volume changes a by 0.25%, b by 0.48% and c by 0.22%, and the angles too.", "The r²SCAN gap changes by −13 meV when squeezed and by +13 meV when stretched, so dE/d ln V is 0.64 eV and dE/dP is −16.8 meV per GPa.", "The least direct gap changes by −13 meV when squeezed and by +13 meV when stretched, so its dE/d ln V is 0.66 eV and its dE/dP is −17.2 meV per GPa.", "A slope of under 1 eV in the volume is within the method's error, so even its sign is unsure.", "The remaining notes are on the crystal's structure and ground state.", "Learned potentials relaxed some other structures of this formula and put them higher, and DFT didn't calculate them, so one may still be lower."]}, "run_times": {"this_property": ["r²SCAN relaxation in a fixed cell, 7 runs (36 atoms, 75 k-points): from 15 s (2 steps) to 2.1 min (6 steps) on 16 vCPUs, summing to 7.1 min.", "r²SCAN single point with band energies, 3 runs (36 atoms, 24 k-points): from 24 s (bands at 37 k-points) to 25 s (bands at 38 k-points) on 16 vCPUs (Intel Xeon), summing to 74 s.", "Together these used 2.2 vCPU-hours."]}}